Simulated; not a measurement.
{"material": "amorphous Zr₀.₈Ga₀.₂O₁.₉ on monolayer MoS₂", "family": "amorphous insulators on monolayer channels", "design": {"channel": "MoS2", "host": "Zr", "guest": "Ga", "share": 0.2, "nitrogen": 0}, "what": "one periodic stack of amorphous Zr₀.₈Ga₀.₂O₁.₉ and monolayer MoS₂, with two interfaces", "formula": "Ga8Mo12Zr32H8O80S24", "method": "A stack is periodic, with one perfect trigonal prismatic sheet of 12 formula units between the two faces of a film of the insulator. The film was melted and quenched alone by the learned potential PET-MAD, with every mass set to 25 u, and four hydrogens on each face, which extra anions balance (two H₂O in an oxide). Restraints kept it within 21 Å, the anions apart, and each hydrogen on an anion near its face. That potential, with D3's dispersion, laid the sheet on the film and set the stack's height. Then r²SCAN+rVV10 relaxed its atoms for up to about eight steps at Γ, and r²SCAN at one other k-point lined up the sheet and the film's middle by the potentials at their atoms. The insulator's edges are medians over 6 cells of the glass alone, which PET-MAD quenched and r²SCAN relaxed. They are from PBE0 with 1/ε∞ of exact exchange, in one snapshot of PET-MAD's zero-point and 300 K vibrations. The sheet is cut from the 2H crystal, as r²SCAN+rVV10 relaxes that. Its edges are the free sheet's in HSE06, each moved as spin–orbit coupling moves r²SCAN's. The code is our DFT code, but for the crystal, the spin–orbit shifts and the glass's ε∞, which are VASP's.", "check_against_measurements": {"summary": "This method failed its check, against 20 barriers for holes by photoemission on MoS₂ and WS₂ of one or more layers. A change of insulator was 1.31 eV off (root mean square), where 0.5 was allowed and predicting no change gives 1.28. The values were 1.0 eV off, and the worst, one each of TiO₂ and ZnO, 2.5 eV. Three changes of channel on silica were 0.95 eV off, against 0.57. Six conduction edges by internal photoemission were from 0.4 eV too low to 1.4 eV too high. These figures are from before hydrogen was tethered to the anions in the melt. The channel's gap, which the barrier for electrons subtracts, is unchecked, as are the density, the permittivity and the bonds.", "properties": {}}, "caveats": ["The barriers rest on the dipoles of the film's faces, which the potential and the assumed amount of hydrogen set, and the standard errors leave that out. The potential feels no long-range field, and nothing keeps a film unpolarised. So a stack's barriers are for the film's middle, between faces whose own can differ by 2 eV. An insulator that is grown on a sheet may meet it quite differently, and its screening of the sheet's gap isn't included.", "A stack has a gap if r²SCAN gives it over 0.3 eV at its one k-point. The others are averaged in, and the mean is unsound if they are the majority.", "By our own rule, a cell is partly crystallised if its cations' strongest Bragg peak is over half a perfect crystal's. Glassy ones have 0.15 to 0.4 of it, and some lie between.", "The hybrid's gaps of these glasses can miss those of real films by about 2 eV either way. Silica's is 9.9 eV against a measured 8.9 (Afanas'ev and Stesmans, 2000).", "The quick quench leaves defects in some films, such as molecules of water, or silicon with under four anions."], "against_photoemission": "This very pair wasn't compared. In the check's ZrO₂ on monolayer MoS₂, the barrier for holes is 1.51 eV below one group's measured value. In the check's ZrO₂ on multilayer MoS₂, the barrier for holes is 0.23 eV above one group's measured value. Those two groups' measurements conflict by about 1.7 eV, once the calculated change with thickness is allowed for. This design may miss by another amount.", "this_stack": {"electron_barrier_ev": 1.608, "hole_barrier_ev": 1.837, "r2scan_gap_at_one_k_point_ev": 2.076}, "mean_of_all_stacks": {"electron_barrier_ev": 1.73, "hole_barrier_ev": 1.715, "percent_with_a_gap": 100.0}, "partly_crystallised": false, "strongest_bragg_peak_of_the_cations": 0.438, "closest_pair_across_without_hydrogen": {"atoms": "S–O", "angstrom": 2.79}, "hydrogens_on_no_anion": 0, "oxygens_with_two_or_more_hydrogens": 0, "quench_ps": 13.8, "structure_from_learned_potential": {"lattice_angstrom": [[11.0, 0.0, 0.0], [-5.5, 9.526, 0.0], [0.0, 0.0, 25.518]], "sites_fractional": [["Mo", 0.1726, 0.6757, 0.0694], ["S", 0.8399, 0.3437, 0.0093], ["S", 0.8397, 0.3432, 0.1313], ["Mo", 0.34, 0.0116, 0.0694], ["S", 0.0053, 0.6765, 0.0092], ["S", 0.0067, 0.6768, 0.1309], ["Mo", 0.1722, 0.176, 0.0705], ["S", 0.8397, 0.8432, 0.0094], ["S", 0.8396, 0.8434, 0.1311], ["Mo", 0.3386, 0.5088, 0.0696], ["S", 0.0064, 0.1762, 0.0093], ["S", 0.0057, 0.1766, 0.1313], ["Mo", 0.5075, 0.8424, 0.0687], ["S", 0.1721, 0.5086, 0.0086], ["S", 0.1725, 0.5091, 0.1304], ["Mo", 0.5061, 0.3435, 0.0709], ["S", 0.1722, 0.0104, 0.0091], ["S", 0.1737, 0.0101, 0.1312], ["Mo", 0.6721, 0.6759, 0.0703], ["S", 0.3389, 0.3417, 0.0096], ["S", 0.3387, 0.3435, 0.1314], ["Mo", 0.8399, 0.0099, 0.0701], ["S", 0.5062, 0.6747, 0.0085], ["S", 0.5038, 0.6755, 0.1303], ["Mo", 0.6736, 0.1764, 0.0701], ["S", 0.3398, 0.8439, 0.0082], ["S", 0.3427, 0.8456, 0.1282], ["Mo", 0.8396, 0.5097, 0.0704], ["S", 0.5079, 0.1793, 0.01], ["S", 0.5067, 0.1761, 0.131], ["Mo", 0.0066, 0.8435, 0.0702], ["S", 0.673, 0.5093, 0.0097], ["S", 0.6734, 0.5104, 0.1317], ["Mo", 0.0059, 0.3425, 0.07], ["S", 0.6744, 0.0106, 0.0087], ["S", 0.672, 0.0078, 0.1307], ["Zr", 0.5668, 0.1931, 0.6686], ["O", 0.592, 0.3338, 0.5017], ["Zr", 0.4842, 0.9043, 0.5909], ["Zr", 0.11, 0.6625, 0.7485], ["O", 0.6554, 0.5913, 0.6369], ["O", 0.7131, 0.0011, 0.7194], ["O", 0.4141, 0.5686, 0.3189], ["O", 0.837, 0.3793, 0.4974], ["O", 0.0374, 0.233, 0.6672], ["Zr", 0.0312, 0.4578, 0.4565], ["Ga", 0.0775, 0.7062, 0.3789], ["O", 0.2516, 0.0155, 0.313], ["O", 0.0024, 0.2686, 0.4822], ["O", 0.9471, 0.7451, 0.6158], ["O", 0.6049, 0.4849, 0.7896], ["Zr", 0.0936, 0.426, 0.624], ["O", 0.6169, 0.4639, 0.2778], ["Zr", 0.5428, 0.4304, 0.5623], ["O", 0.639, 0.837, 0.6108], ["O", 0.4537, 0.9221, 0.3153], ["O", 0.5613, 0.7323, 0.4195], ["Zr", 0.031, 0.8913, 0.4622], ["Zr", 0.789, 0.7967, 0.5807], ["Zr", 0.2792, 0.0408, 0.563], ["Zr", 0.0295, 0.8858, 0.6827], ["O", 0.3285, 0.4387, 0.6777], ["O", 0.4556, 0.8965, 0.425], ["Zr", 0.7855, 0.5254, 0.4683], ["O", 0.1743, 0.3206, 0.5769], ["O", 0.6719, 0.1, 0.6303], ["O", 0.7403, 0.6764, 0.3348], ["O", 0.2922, 0.5927, 0.6092], ["Ga", 0.2509, 0.392, 0.3179], ["O", 0.408, 0.2256, 0.6891], ["O", 0.5196, 0.9563, 0.817], ["Ga", 0.5886, 0.6143, 0.2848], ["O", 0.4004, 0.4125, 0.4914], ["O", 0.964, 0.9522, 0.258], ["O", 0.7403, 0.8315, 0.5109], ["O", 0.6357, 0.446, 0.4071], ["O", 0.9217, 0.1038, 0.3242], ["O", 0.3676, 0.2537, 0.5876], ["O", 0.9745, 0.5284, 0.6186], ["Zr", 0.7667, 0.9495, 0.268], ["O", 0.9905, 0.6856, 0.3156], ["O", 0.3876, 0.1606, 0.8023], ["O", 0.1144, 0.5217, 0.5399], ["O", 0.2161, 0.6688, 0.3524], ["O", 0.8896, 0.4442, 0.2773], ["Zr", 0.7323, 0.241, 0.5556], ["O", 0.4712, 0.0412, 0.7236], ["O", 0.9166, 0.656, 0.7151], ["Ga", 0.361, 0.9903, 0.4303], ["O", 0.0801, 0.8809, 0.5356], ["O", 0.8445, 0.7292, 0.4396], ["O", 0.2702, 0.8415, 0.5739], ["Ga", 0.4222, 0.3391, 0.8213], ["O", 0.1809, 0.8693, 0.7325], ["Zr", 0.482, 0.6451, 0.6451], ["O", 0.1908, 0.2514, 0.3712], ["O", 0.1553, 0.0222, 0.6249], ["O", 0.7518, 0.1168, 0.2553], ["O", 0.8616, 0.8974, 0.6713], ["Zr", 0.7731, 0.4455, 0.7789], ["Zr", 0.3128, 0.5431, 0.5251], ["O", 0.686, 0.2674, 0.3336], ["O", 0.5039, 0.6735, 0.7288], ["Zr", 0.1142, 0.0699, 0.3177], ["O", 0.623, 0.0443, 0.5264], ["O", 0.4593, 0.2061, 0.2494], ["Zr", 0.9872, 0.1558, 0.4141], ["O", 0.488, 0.5744, 0.5697], ["Zr", 0.8675, 0.262, 0.3111], ["O", 0.6693, 0.3534, 0.6055], ["Ga", 0.0219, 0.1761, 0.5397], ["O", 0.7364, 0.3714, 0.7049], ["O", 0.1723, 0.8654, 0.4177], ["O", 0.755, 0.5955, 0.5398], ["O", 0.9935, 0.965, 0.3863], ["O", 0.4333, 0.1508, 0.3896], ["O", 0.4649, 0.0724, 0.9027], ["O", 0.4378, 0.8156, 0.664], ["O", 0.1498, 0.085, 0.719], ["O", 0.2223, 0.6998, 0.2284], ["O", 0.6482, 0.7572, 0.238], ["O", 0.0104, 0.6481, 0.486], ["Zr", 0.5196, 0.8819, 0.7377], ["O", 0.4642, 0.3359, 0.8893], ["Zr", 0.6102, 0.8862, 0.4775], ["Zr", 0.4559, 0.3048, 0.4444], ["O", 0.9703, 0.5523, 0.8026], ["O", 0.4426, 0.765, 0.5263], ["Zr", 0.472, 0.1092, 0.3136], ["O", 0.906, 0.2581, 0.5857], ["O", 0.2443, 0.2553, 0.2709], ["O", 0.9222, 0.5343, 0.4011], ["O", 0.2385, 0.5434, 0.4517], ["O", 0.3081, 0.4008, 0.799], ["O", 0.0991, 0.4056, 0.2944], ["O", 0.2997, 0.6989, 0.7745], ["O", 0.3386, 0.0901, 0.4847], ["Zr", 0.7675, 0.4944, 0.3289], ["Zr", 0.3013, 0.5232, 0.7464], ["Zr", 0.759, 0.8143, 0.3891], ["O", 0.6848, 0.2759, 0.817], ["O", 0.955, 0.3134, 0.3892], ["Zr", 0.8114, 0.5452, 0.6496], ["Zr", 0.0708, 0.6879, 0.5607], ["O", 0.1231, 0.5117, 0.7063], ["O", 0.0612, 0.0826, 0.4815], ["Ga", 0.3099, 0.0695, 0.7393], ["Zr", 0.4405, 0.7692, 0.3605], ["Zr", 0.2328, 0.2284, 0.6541], ["O", 0.912, 0.0202, 0.5813], ["Zr", 0.0995, 0.5913, 0.2834], ["O", 0.4572, 0.0783, 0.6006], ["O", 0.6501, 0.8613, 0.3323], ["Ga", 0.5206, 0.1228, 0.8367], ["O", 0.784, 0.0012, 0.4267], ["Zr", 0.8384, 0.068, 0.652], ["H", 0.5313, 0.3068, 0.2495], ["H", 0.3274, 0.2495, 0.2589], ["H", 0.9679, 0.8795, 0.2383], ["H", 0.2891, 0.7668, 0.2041], ["H", 0.4856, 0.4192, 0.9086], ["H", 0.5921, 0.5535, 0.7702], ["H", 0.4659, 0.8897, 0.844], ["H", 0.4438, 0.1419, 0.9161]]}, "structure_after_r2scan": {"lattice_angstrom": [[11.0, 0.0, 0.0], [-5.5, 9.526, 0.0], [0.0, 0.0, 25.518]], "sites_fractional": [["Mo", 0.2173, 0.6568, 0.078], ["S", 0.883, 0.323, 0.0178], ["S", 0.8845, 0.3242, 0.1405], ["Mo", 0.385, 0.9926, 0.0782], ["S", 0.0497, 0.6563, 0.0173], ["S", 0.0508, 0.6566, 0.1395], ["Mo", 0.2169, 0.1565, 0.0791], ["S", 0.8843, 0.8238, 0.0174], ["S", 0.883, 0.8209, 0.1393], ["Mo", 0.3826, 0.4894, 0.0771], ["S", 0.0505, 0.1566, 0.0179], ["S", 0.0504, 0.1573, 0.1403], ["Mo", 0.5522, 0.823, 0.0776], ["S", 0.2152, 0.4894, 0.0165], ["S", 0.2179, 0.4906, 0.1393], ["Mo", 0.5509, 0.3235, 0.0793], ["S", 0.2174, 0.9911, 0.0173], ["S", 0.2176, 0.9901, 0.1401], ["Mo", 0.7164, 0.6556, 0.0779], ["S", 0.3838, 0.3214, 0.0174], ["S", 0.3834, 0.3252, 0.1396], ["Mo", 0.8844, 0.9899, 0.079], ["S", 0.5507, 0.6561, 0.016], ["S", 0.5478, 0.6536, 0.1377], ["Mo", 0.7177, 0.1568, 0.0794], ["S", 0.3847, 0.825, 0.0168], ["S", 0.3875, 0.8261, 0.1372], ["Mo", 0.8834, 0.4899, 0.0788], ["S", 0.5528, 0.1589, 0.0179], ["S", 0.5513, 0.157, 0.1402], ["Mo", 0.0512, 0.8236, 0.0784], ["S", 0.7165, 0.4886, 0.0174], ["S", 0.7171, 0.4908, 0.1403], ["Mo", 0.0503, 0.3236, 0.0787], ["S", 0.7192, 0.9917, 0.0176], ["S", 0.7174, 0.9879, 0.1404], ["Zr", 0.5543, 0.1988, 0.6655], ["O", 0.5798, 0.3373, 0.4991], ["Zr", 0.4714, 0.9104, 0.5885], ["Zr", 0.0959, 0.6668, 0.7454], ["O", 0.6438, 0.5994, 0.6352], ["O", 0.698, 0.0044, 0.7168], ["O", 0.4026, 0.5743, 0.3182], ["O", 0.826, 0.3861, 0.4941], ["O", 0.0223, 0.2376, 0.6641], ["Zr", 0.0212, 0.4659, 0.453], ["Ga", 0.0646, 0.7143, 0.3749], ["O", 0.2419, 0.0269, 0.3115], ["O", 0.9947, 0.2785, 0.4792], ["O", 0.9336, 0.7503, 0.6124], ["O", 0.589, 0.4881, 0.7859], ["Zr", 0.0801, 0.4318, 0.6207], ["O", 0.6053, 0.4717, 0.2746], ["Zr", 0.5293, 0.4349, 0.559], ["O", 0.6263, 0.8429, 0.609], ["O", 0.4419, 0.9308, 0.3146], ["O", 0.5482, 0.7384, 0.4169], ["Zr", 0.0203, 0.9, 0.4591], ["Zr", 0.7744, 0.8009, 0.5774], ["Zr", 0.2665, 0.0466, 0.5604], ["Zr", 0.0166, 0.8903, 0.6797], ["O", 0.3167, 0.4423, 0.676], ["O", 0.4398, 0.8998, 0.4227], ["Zr", 0.7743, 0.5325, 0.4652], ["O", 0.1618, 0.3259, 0.5746], ["O", 0.6607, 0.1078, 0.6275], ["O", 0.7298, 0.6834, 0.3328], ["O", 0.2802, 0.5957, 0.6076], ["Ga", 0.2388, 0.3985, 0.3161], ["O", 0.3945, 0.2298, 0.6861], ["O", 0.5011, 0.9598, 0.8144], ["Ga", 0.5768, 0.6214, 0.2837], ["O", 0.3889, 0.4178, 0.4893], ["O", 0.9472, 0.9554, 0.2571], ["O", 0.723, 0.8347, 0.5084], ["O", 0.6233, 0.4539, 0.405], ["O", 0.9077, 0.1119, 0.3218], ["O", 0.3548, 0.2596, 0.5851], ["O", 0.9605, 0.5329, 0.6157], ["Zr", 0.7527, 0.9596, 0.266], ["O", 0.9829, 0.695, 0.3105], ["O", 0.3726, 0.1643, 0.7996], ["O", 0.1042, 0.5294, 0.5379], ["O", 0.2008, 0.6715, 0.3508], ["O", 0.8792, 0.4518, 0.2741], ["Zr", 0.719, 0.2479, 0.5516], ["O", 0.458, 0.0463, 0.7202], ["O", 0.9073, 0.6639, 0.7114], ["Ga", 0.3475, 0.9959, 0.4267], ["O", 0.0697, 0.8865, 0.5322], ["O", 0.8329, 0.7372, 0.438], ["O", 0.2567, 0.8474, 0.5734], ["Ga", 0.4085, 0.3438, 0.8179], ["O", 0.1689, 0.8748, 0.7292], ["Zr", 0.4702, 0.6507, 0.6428], ["O", 0.176, 0.2567, 0.369], ["O", 0.1422, 0.0281, 0.6217], ["O", 0.729, 0.1233, 0.2561], ["O", 0.8498, 0.9034, 0.6693], ["Zr", 0.7571, 0.4476, 0.7773], ["Zr", 0.3012, 0.5477, 0.5228], ["O", 0.6747, 0.2794, 0.3317], ["O", 0.489, 0.6782, 0.7264], ["Zr", 0.1009, 0.0763, 0.3149], ["O", 0.611, 0.0503, 0.5236], ["O", 0.4473, 0.2132, 0.2459], ["Zr", 0.9731, 0.162, 0.4118], ["O", 0.4775, 0.5812, 0.5671], ["Zr", 0.8551, 0.2709, 0.3095], ["O", 0.6572, 0.36, 0.6026], ["Ga", 0.0058, 0.1832, 0.5377], ["O", 0.7206, 0.3776, 0.7025], ["O", 0.1589, 0.8731, 0.4138], ["O", 0.7417, 0.6001, 0.5372], ["O", 0.9795, 0.972, 0.3835], ["O", 0.4258, 0.1581, 0.3871], ["O", 0.4444, 0.0717, 0.9013], ["O", 0.4242, 0.8209, 0.6614], ["O", 0.1365, 0.0901, 0.7158], ["O", 0.2524, 0.6943, 0.2358], ["O", 0.6346, 0.7662, 0.2378], ["O", 0.9988, 0.6529, 0.483], ["Zr", 0.5049, 0.8862, 0.7355], ["O", 0.4559, 0.3413, 0.8851], ["Zr", 0.5943, 0.8913, 0.4746], ["Zr", 0.4449, 0.3109, 0.4415], ["O", 0.9554, 0.5535, 0.7988], ["O", 0.4291, 0.7711, 0.5246], ["Zr", 0.4638, 0.1185, 0.3104], ["O", 0.8939, 0.2627, 0.5807], ["O", 0.2312, 0.2622, 0.2685], ["O", 0.9088, 0.5434, 0.3972], ["O", 0.2289, 0.5523, 0.4498], ["O", 0.2927, 0.4042, 0.7967], ["O", 0.0857, 0.411, 0.2932], ["O", 0.2844, 0.7026, 0.7721], ["O", 0.3239, 0.0949, 0.4817], ["Zr", 0.7572, 0.5025, 0.325], ["Zr", 0.2864, 0.5267, 0.7441], ["Zr", 0.746, 0.8206, 0.3871], ["O", 0.6682, 0.2786, 0.8153], ["O", 0.9398, 0.3202, 0.3874], ["Zr", 0.7982, 0.5506, 0.6466], ["Zr", 0.059, 0.6936, 0.5577], ["O", 0.1104, 0.517, 0.7031], ["O", 0.0447, 0.0875, 0.479], ["Ga", 0.2971, 0.0744, 0.7362], ["Zr", 0.4267, 0.7735, 0.3578], ["Zr", 0.2193, 0.234, 0.6514], ["O", 0.8981, 0.0241, 0.5788], ["Zr", 0.0919, 0.5973, 0.2803], ["O", 0.4463, 0.0858, 0.5972], ["O", 0.6377, 0.868, 0.3304], ["Ga", 0.5033, 0.1264, 0.8358], ["O", 0.7699, 0.008, 0.4248], ["Zr", 0.8243, 0.0713, 0.6496], ["H", 0.5176, 0.3145, 0.2451], ["H", 0.3143, 0.2568, 0.256], ["H", 0.9439, 0.8756, 0.2399], ["H", 0.3245, 0.7644, 0.2137], ["H", 0.4806, 0.4241, 0.9054], ["H", 0.5776, 0.5575, 0.7662], ["H", 0.4424, 0.8896, 0.8398], ["H", 0.4239, 0.14, 0.9164]]}, "definitions": "The barrier for holes is the channel's valence edge less the insulator's, and that for electrons is the insulator's conduction edge less the channel's. By our own rule, the glass's valence edge passes over one filled level for every 20 anions, which in oxides usually puts it 0.2 to 0.7 eV under the highest, and with nitrogen can put it further. Its conduction edge passes over up to as many empty levels that are spread over fewer than ten atoms.", "run_times": ["r²SCAN and HSE06 on the channel in our DFT code, 2 runs (3 to 12 atoms): 8 to 30 s each on 16 vCPUs (AMD EPYC, Intel Xeon).", "melt, quench and vibrations of the glass with PET-MAD, 6 runs (116 atoms): 1,118 to 2,377 s each on 4 vCPUs (AMD EPYC, Intel Xeon).", "r²SCAN relaxation of the glass in our DFT code, 6 runs (116 atoms): 289 to 874 s each on 16 vCPUs (AMD EPYC, Intel Xeon).", "levels of the glass in our DFT code, once with HSE06 and twice with dielectric-dependent PBE0, 6 runs (116 atoms): 383 to 644 s each on 16 vCPUs (AMD EPYC, Intel Xeon).", "melt and quench of the film with PET-MAD, 16 runs (128 atoms): 2,256 to 2,701 s each on 4 vCPUs (AMD EPYC).", "relaxation of the sheet on the film with PET-MAD and D3, 16 runs (164 atoms): 298 to 764 s each on 4 vCPUs (AMD EPYC).", "r²SCAN+rVV10 relaxation of the stack in our DFT code, 16 runs (164 atoms): 52 to 127 s each on 16 vCPUs (AMD EPYC)."]}